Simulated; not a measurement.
{"step": "CH2NH2* → CHNH2* + H*", "face": "Mo₃Si(110)", "about": "Part of a network of reactions for the thermal atomic layer deposition of Mo3Si on itself. The slab was cut from the crystal at rev-vdW-DF2's lattice (a = 4.891 Å), and is 6.7 Å thick, with its lowest 44% of atoms held and Si outermost. In rev-vdW-DF2 it had the lowest surface energy of 15 endings of 5 low-index faces that aren't polar, each in its smallest cell, at chemical potentials midway between those of the film's equilibria with its two neighbouring solids. In rev-vdW-DF2's tests of this slab with Cl, CO and an adatom, a finer k-mesh than the energies' moved an energy of adsorption by up to 0.008 eV (0.5%), a wider cell (where the site was the same) by 0.005 eV (0.3%), and more held layers by 0.05 eV (3.1%), where the percentages are of those energies' mean size.", "method": "Plane-wave PAW DFT in our DFT code. rev-vdW-DF2 made the structures and vibrations, from starts that learned potentials proposed, and r²SCAN+rVV10, optB88-vdW and RPBE are single points on those structures. optB88-vdW is close kin to rev-vdW-DF2, so their agreement shows little, and RPBE has no dispersion, so it binds large fragments too weakly. A star marks what is adsorbed. Each fragment is alone in its cell on a clean face, where a film that grows is crowded and rough. Energies are electronic, with no zero-point energy unless they say so. The slab is Mo48Si24, with its lowest 32 atoms held, in a cell of 1.35 nm² by 22.5 Å, with a dipole correction. Its k-mesh is 2×2 shifted for structures and 3×3 shifted for energies, which are extrapolated from a Gaussian smearing of 0.2 eV. Each energy had a search for lower electronic states. rev-vdW-DF2's also tested for a magnet, and the other methods have spin only where it found one. Wavenumbers are with the slab held still, so by the reduced mass the stretch of a bond to one of its atoms is too low, by up to about half where that atom is much the lighter. Reactants and products are each at their lowest found, and apart, from runs that aren't among those timed here. Atoms count as bonded within 1.22 times the sum of their covalent radii plus 0.1 Å, and hollows of different stacking aren't told apart.", "search": "The learned potential PET-MAD began 18 scans and 40 guesses with the bonds half made, and refined the lowest, which it also tried at 24 other places. Another learned potential climbed from 32 copies of the lowest tops. DFT tried 2 of the lowest paths, and a lower one may exist. Moves between sites and conformers are taken to be faster than the step. One calculator jumped between all these structures, which is the likely cause of any warning on its trajectory's energy.", "known_errors": ["Against 15 barriers of small molecules on Ru, Rh, Ir and NiAl, derived from measurements (three are those of functionals that match molecular beams, one of them RPBE), the mean absolute error was 0.41 eV (46% of the mean size) in rev-vdW-DF2, 0.50 (55%) in r²SCAN+rVV10, 0.35 (39%) in optB88-vdW and 0.16 (18%) in RPBE. On average rev-vdW-DF2 put the 7 from the gas 0.56 eV (77%) too low, the 5 splittings on the surface 0.29 eV (31%) too low and the 3 recombinations 0.28 eV (22%) too high. In rev-vdW-DF2, 29 differences between them of over 0.2 eV (0.87 on average) were 58% off, and 86% had the right sign. So rev-vdW-DF2 missed our pass mark (0.2 eV and 25%, with differences under 50% off and 85% right in sign). RPBE met it. Trends between faces are barely tested. No measured case had a halogen, a precursor or a large ligand, or was on Mo or a silicide.", "A random 162 steps were searched again on PET-MAD alone, about three times as hard and from another seed. In rev-vdW-DF2 its top was over 0.1 eV lower (about 14% of a typical barrier) in 24, and that much higher in 11. Only 10 of the lower ones were converged saddles that lead to the products, and those were at most 0.5 eV lower.", "As a test of the program alone, VASP made r²SCAN+rVV10 single points on the same structures for 1099 steps of smaller fragments without spin. Its barriers differed from our DFT code's by a mean 0.004 eV (0.6% of their mean size), and by at most 0.03."], "outcome": "The top is a saddle that was converged on DFT's forces, with a negative curvature along its mode. DFT relaxations from its two sides gave the structures before and after it. Those could stop at 0.05 eV/Å, so either may be a shelf and no true minimum.", "top_above_the_reactants_eV": {"rev-vdW-DF2": 0.91, "r²SCAN+rVV10": 1.0, "optB88-vdW": 0.96, "RPBE": 1.05, "range": "0.14 eV, 14% of their mean size (0.09 eV without RPBE)"}, "reaction_energy_eV": {"rev-vdW-DF2": 0.48, "r²SCAN+rVV10": 0.52, "optB88-vdW": 0.55, "RPBE": 0.66, "range": "0.18 eV, 33% of their mean size (0.07 eV without RPBE)", "signs": "agree"}, "rates": {"about": "By transition-state theory, at kT/h over the highest in free energy of the top and the two sides, with no tunnelling, diffusion or count of equivalent paths. Where two fragments meet, a constant is per site, and is to be multiplied by both coverages. The adsorbate's atoms vibrate harmonically on a rigid slab, with imaginary modes and those under 50 cm⁻¹ raised to that, which understates the entropy of what is loosely bound.", "°C": [200, 300, 400], "forward": {"rev-vdW-DF2_zero_point_change_to_the_top_eV": -0.16, "rev-vdW-DF2_prefactor_over_the_top_at_300_°C_per_s": "2.3e+12", "log10_rate_constant_per_s": {"rev-vdW-DF2": [4.3, 5.7, 6.8], "r²SCAN+rVV10": [3.3, 4.9, 6.1], "optB88-vdW": [3.8, 5.3, 6.4], "RPBE": [2.8, 4.5, 5.7], "range": [1.5, 1.2, 1.1], "range_without_RPBE": [1.0, 0.8, 0.7]}}, "backward": {"rev-vdW-DF2_zero_point_change_to_the_top_eV": -0.03, "rev-vdW-DF2_prefactor_over_the_top_at_300_°C_per_s": "1.4e+13", "log10_rate_constant_per_s": {"rev-vdW-DF2": [8.8, 9.6, 10.2], "r²SCAN+rVV10": [8.2, 9.2, 9.8], "optB88-vdW": [9.1, 9.9, 10.4], "RPBE": [9.3, 10.0, 10.5], "range": [1.1, 0.8, 0.7], "range_without_RPBE": [0.9, 0.7, 0.6]}}}, "in_rev-vdW-DF2": {"apart": {"CH2NH2*": "C to 1 Si; N to 1 Mo", "CHNH2*": "C to 1 Mo and 1 Si; N to 1 Mo", "H*": "H to 3 Mo"}, "along_the_path": {"before": {"eV_against_the_top_on_the_structures_mesh": -0.65, "parting_C1–H3_Å": 1.11, "bonded": "C to 1 Si; N to 1 Mo"}, "top": {"eV_against_the_top_on_the_structures_mesh": 0.0, "parting_C1–H3_Å": 1.73, "bonded": "C to 1 Mo and 1 Si; H to 1 Mo; N to 1 Mo"}, "after": {"eV_against_the_top_on_the_structures_mesh": -0.41, "parting_C1–H3_Å": 2.65, "bonded": "C to 1 Mo and 1 Si; H to 1 Mo and 1 Si; N to 1 Mo"}}, "at_the_top": {"bonds_to_the_slab_Å": {"C1–Si(s)": [1.86], "C1–Mo(s)": [2.37], "H3–Mo(s)": [1.74], "N4–Mo(s)": [2.27]}, "own_bonds_Å": {"C1–H2": 1.1, "C1–N4": 1.49, "N4–H5": 1.03, "N4–H6": 1.03}, "bader_charge_e": -0.98, "bader_charges_e": {"C1": -0.56, "H2": 0.04, "H3": -0.17, "N4": -1.02, "H5": 0.37, "H6": 0.37}, "work_function_eV": {"clean": 4.7, "with_it": 4.15}, "d_band_centre_of_the_bonded_atoms_when_clean_eV": -0.28, "largest_move_of_a_slab_atom_Å": 0.18, "wavenumbers_cm-1": "699i 212 251 334 395 456 602 627 925 955 995 1133 1223 1546 1740 2985 3292 3365", "structure_Å": "C1 0.00 0.00 1.38; H2 0.12 0.61 2.29; H3 -1.61 0.64 1.26; N4 -0.33 -1.42 1.65; H5 -1.20 -1.52 2.19; H6 0.43 -1.89 2.16; Mo(s) -1.27 0.84 -0.44; Si(s) 1.24 0.09 -0.01; Mo(s) -0.51 -2.20 -0.48"}}, "run_times": ["a search for a fragment's poses with the learned potential PET-MAD (78 atoms): 125 s on 16 vCPUs (AMD EPYC).", "a search for a step's saddles with the learned potential PET-MAD (78 atoms): 987 s on 16 vCPUs (Intel Xeon).", "rev-vdW-DF2 search for a saddle and its ends in our DFT code, with the learned potential PET-MAD choosing the steps (78 atoms): 621 s on 16 vCPUs (AMD EPYC).", "rev-vdW-DF2 relaxation of a slab in our DFT code (72 atoms): 31 s on 16 vCPUs (AMD EPYC).", "rev-vdW-DF2 single point on a slab in our DFT code, with a search for lower electronic states, 3 runs (72 to 78 atoms): 19 to 265 s each on 16 vCPUs (AMD EPYC).", "r²SCAN+rVV10 single point on a slab in our DFT code, with a search for lower electronic states, 2 runs (72 to 78 atoms): 95 to 135 s each on 16 vCPUs (AMD EPYC).", "optB88-vdW single point on a slab in our DFT code, with a search for lower electronic states, 2 runs (72 to 78 atoms): 30 to 72 s each on 16 vCPUs (AMD EPYC, Intel Xeon).", "RPBE single point on a slab in our DFT code, with a search for lower electronic states, 2 runs (72 to 78 atoms): 39 to 85 s each on 16 vCPUs (AMD EPYC, Intel Xeon).", "searches for saddles and their ends with a learned potential, and not DFT (78 atoms): 14 s on one shared H100.", "rev-vdW-DF2 force constants of an adsorbate by finite differences in our DFT code (78 atoms): 553 s on 16 vCPUs (AMD EPYC)."]}